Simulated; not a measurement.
{"formula": "HfPd5Sn", "space_group": "P4/mmm", "property": "electric field gradients and quadrupole couplings", "method": {"name": "r²SCAN", "program": "dft", "known_error": "In our tests on 74 crystals, 83 quadrupole couplings of various elements lay typically 10% from the measured ones, and within 25% four times in five, though small ones can be far off."}, "notes": ["Spin–orbit coupling is left out, which can move the gradients at and beside Hf and Sn. In our tests it moved some heavy elements' by next to nothing, and Bi's in Bi₂Se₃ by over half."], "caution": "Some of these results are doubtful; see the notes after them.", "values": {"sites": null}, "structure": {"cell": {"a": 4.039, "c": 7.383}, "sites": [["Hf", "1a", 0, 0, 0], ["Pd", "1c", 0.5, 0.5, 0], ["Pd", "4i", 0, 0.5, 0.2607], ["Sn", "1d", 0.5, 0.5, 0.5]], "relaxed_in": "r²SCAN", "starting_structure": "a guess, made by putting other elements into a known structure and scaling its cell"}, "ground_state": {"method": "r²SCAN", "program": "dft", "energy_above_hull_meV_per_atom": 24, "magnetic_order": "none"}, "notes_on_the_results": {"notes": ["The gradients are for atoms at rest. Vzz is the tensor's principal value of largest size, in 10²¹ V/m², and η its asymmetry. C_Q is the size of eQVzz/h, for ¹⁷⁷Hf, which has spin 7/2 and Q = +3370 mb (Stone, IAEA, INDC(NDS)-0833, 2021). A site's number counts its element's sites in the structure's order. None is given as a value, since a gradient at Hf didn't settle.", "The gradient at Hf didn't settle, since its Vzz of about −0.44 changes by 0.12 on a coarser mesh of k-points.", "Vzz at other sites: Pd1 −7.70, Pd2 −6.22, Sn −4.14.", "At another element's site that isn't called unsure, a coarser mesh of k-points may change the gradient by up to a quarter, or by 0.04 × 10²¹ V/m² where it is small."]}, "run_times": {"this_property": ["r²SCAN single point with electric field gradients (7 atoms, 3,200 k-points): 13 s on 16 vCPUs (AMD EPYC).", "r²SCAN single point with electric field gradients (7 atoms, 1,452 k-points): 22 s on 4 vCPUs (AMD EPYC).", "Together these used 4.9 vCPU-minutes."]}}